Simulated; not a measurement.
{"formula": "MgAg3Zn4", "space_group": "Immm", "property": "surface energy and work function", "of": {"face": "(0 1 1)", "terminations": ["Zn, with Ag at 0.46 Å beneath it as cut", "Zn, with Ag at 0.52 Å beneath it as cut"]}, "method": {"name": "r²SCAN on a slab", "program": "dft", "known_error": "In our r²SCAN tests, work functions were 0.2 eV too low on average and up to 0.7 (37 faces of 16 crystals), and five elements' mean surface energies within 21% of measurement; compounds' are untested."}, "notes": ["The surface stress is rough: in our test on one face of a metal, it went from 0.8 to 1.9 N/m with the mesh and the thickness.", "The cut breaks 18.5 Ag–Zn (2.76 to 2.80 Å), 18.5 Zn–Zn (2.73 to 2.80 Å), 6.2 Ag–Ag (2.91 Å), 6.2 Mg–Ag (2.80 Å) and 6.2 Mg–Zn (2.92 Å) bonds per nm², for the two new faces together.", "The slab's two sides differ, so its energy and stress are their means, and any pair of numbers is in the order of the terminations.", "The slab is bare and stoichiometric. A learned potential (PET-OMat) chose its cut and starting positions, from which r²SCAN relaxed it, with its middle held. A reconstruction may have been missed, and no other thickness was tried."], "caution": "Some of these results are doubtful; see the notes after them.", "structure": {"cell": {"a": 3.931, "b": 4.001, "c": 16.019}, "sites": [["Mg", "2a", 0, 0, 0], ["Ag", "2c", 0.5, 0.5, 0], ["Ag", "4j", 0.5, 0, 0.1316], ["Zn", "4i", 0, 0, 0.2494], ["Zn", "4j", 0.5, 0, 0.3674]], "relaxed_in": "r²SCAN", "starting_structure": "a calculated one from the Alexandria database", "slab": {"atoms": 24, "thickness_A": 11.6, "surface_cell": {"a": 3.93, "b": 8.49, "gamma": 76.6}}}, "values": {"mean_surface_energy_J_per_m2": 1.1, "work_function_eV": [3.96, 4.11], "mean_tensile_surface_stress_averaged_over_directions_N_per_m": 0.8, "outer_atoms_move_out_from_slab_middle_A": [{"Zn": -0.32}, {"Zn": -0.22}]}, "ground_state": {"method": "r²SCAN", "program": "dft", "energy_above_hull_meV_per_atom": 35, "magnetic_order": "none"}, "notes_on_the_results": {"notes": ["Another cut of this face gives 1.06 J/m², as the mean of its two sides.", "Another cut of this face, which the learned potential puts about as low or lower, wasn't calculated to the end or failed a check."]}, "run_times": {"this_property": ["The learned potential PET-OMat, first guess at the structure, which DFT may not use (8 atoms): 9 s on 4 vCPUs (Intel Xeon).", "The learned potential PET-OMat, screening and relaxations of candidate slabs, 3 runs (at most 112 atoms): from 50 s (1 face) to 3.6 min (14 faces) on 16 vCPUs (AMD EPYC), summing to 5.3 min.", "r²SCAN relaxation in a fixed cell, 6 runs (cell with vacuum): from 31 s (16 atoms, 90 k-points, 4 steps) to 89 s (48 atoms, 25 k-points, 4 steps) on 16 vCPUs, summing to 5.5 min.", "r²SCAN single point, 11 runs: from 15 s (16 atoms, 196 k-points, cell with vacuum) to 5.0 min (48 atoms, 49 k-points, cell with vacuum) on 16 vCPUs, summing to 12 min.", "Together these used 6.2 vCPU-hours.", "These runs were for 6 cuts of its faces together."]}}